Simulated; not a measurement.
{"formula": "Sc3Co4P4", "space_group": "Immm", "property": "orbital make-up of the electronic states", "method": {"name": "r²SCAN, with Löwdin's projections of the states", "program": "our DFT code", "known_error": "In our tests on 61 crystals, our DFT code and VASP agreed within 0.05 eV on a centre and 1 point on a share nine times in ten, but another choice of orbitals often changes a share by 10 to 60% of itself, and typically moves a centre by 0.1 eV, or by 0.3 for an early metal's d and 0.7 for a metal's p."}, "notes": ["Our DFT code projects the states on free atoms' orbitals, made orthogonal by Löwdin's method, and our own script averages over energy, so counts and shares are approximate.", "A shell's centre is the mean energy of the middle 80% of its filled states, over all its element's atoms, and its marks are the means around their 10% and 90% points. Its count includes its share of the bonds, so a formally empty shell has one too.", "Energies are from the Fermi level, and states are counted down to −12 eV, or −17 for Sc 3d and P 3p. A shell may have gaps between its marks, so its centre is a mean and needn't be a level. Weight in a distant band can pull a mark far out, and the centre too.", "Densities of states are of both spins, and are converged to about 5%, except beside narrow peaks and in dips. Those at the Fermi level are averaged over about 0.1 eV, so beside a steep edge they take in its tail.", "The rest of the states lies in shells that aren't named, such as most elements' outer s, or in no orbital, as between the atoms. Most metals' empty p shells aren't projected on, so their neighbours' counts and shares take in part of that weight.", "The d shell of Sc is wide enough to take in part of the neighbours' states, so its weight in the filled states and at the Fermi level can be too high.", "The remaining notes are on the crystal's structure and ground state.", "r²SCAN puts the magnetic metals Cr, Fe and Co too low in energy beside many of their compounds, so one that has been made can seem unstable, most of all where that element is among its competing phases."], "caution": "The crystal's structure or ground state is in some doubt; see the notes after the results.", "values": {"filled_shells": {"Sc 3d": {"electrons_per_atom": 2.1, "centre_eV": -2.9, "lower_mark_eV": null, "upper_mark_eV": -0.5}, "Co 3d": {"electrons_per_atom": 8.0, "centre_eV": -2.01, "lower_mark_eV": -4.5, "upper_mark_eV": -0.6}, "P 3p": {"electrons_per_atom": 3.8, "centre_eV": -4.74, "lower_mark_eV": -6.7, "upper_mark_eV": -2.0}}, "states_at_the_fermi_level_per_eV_per_atom": 0.37, "mean_states_per_eV_per_atom_in_ranges_from_the_fermi_level": {"−1.5 to 0 eV": 0.97, "−0.3 to 0 eV": 0.56, "0 to 0.3 eV": 0.32, "0 to 1.5 eV": 0.45}, "shares_at_the_fermi_level_percent": {"Co 3d": 62, "Sc 3d": 20, "P 3p": 13, "the rest": 5}, "states_at_the_fermi_level_per_eV_per_atom_of_its_element": {"Sc 3d": 0.27, "Co 3d": 0.63, "P 3p": 0.13}}, "structure": {"cell": {"a": 3.693, "b": 6.39, "c": 12.19}, "sites": [["Sc", "2a", 0, 0, 0], ["Sc", "4j", 0.5, 0, 0.3761], ["Co", "8l", 0, 0.3004, 0.323], ["P", "4h", 0, 0.2067, 0.5], ["P", "4i", 0, 0, 0.2192]], "relaxed_in": "r²SCAN", "starting_structure": "a calculated one from the Open Quantum Materials Database"}, "ground_state": {"method": "r²SCAN", "program": "our DFT code", "energy_above_hull_meV_per_atom": 34, "magnetic_order": "antiferromagnetic"}, "notes_on_the_results": {"notes": ["Part of Sc 3d lies far down, among the s bands, which pull its lower mark down to −8.4 eV, so that isn't given as a value.", "Within 1.5 eV of the Fermi level the density of states, per eV and atom and averaged over about 0.1 eV, is highest (1.49) at −1.45 eV. Within 1.5 eV of the Fermi level it is lowest (0.31) at +0.25 eV.", "The remaining notes are on the crystal's structure and ground state.", "DFT often gives a metal weak moments that the real one lacks, so this one's may not be real."]}, "run_times": {"this_property": ["Our DFT code, r²SCAN single point with density of states (22 atoms, 180 k-points, 1,188-point k-mesh for the density of states, spin-polarised): 3.6 min on 16 vCPUs (AMD EPYC)."]}}